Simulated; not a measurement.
{"subject": "A step of wet etching: the Si–H bond of Si(GeH₃)(SiH₃)₂–H, attacked in water by water, with 3 further water molecules", "context": "The cluster is a free molecule that stands for one site of SiGe, with no lattice to hold it. The etchant is met in rinses and every aqueous bath. Clusters and etchants are crossed systematically, so this needn't be a workable etch, and one step's rate isn't a film's etch rate.", "cluster_smiles": "[SiH3][Si:1]([SiH3])([GeH3])[H:2]", "etchant_smiles": "[OH2:3]", "numbered_atoms": "1 is the centre, 2 leaves it, and 3 or an atom like it attacks. Protons on N, O, S and halogens are free to move, so the names are of the starting forms.", "total_charge": 0, "method": {"search": "A learned potential (OrbMol-v2), with a correction for the solvent that we fitted to DFT, searched at random for the complexes, intermediates and saddles, with protons passing directly or by way of the other molecules. It kept only paths on which the named etchant breaks the named bond, though a water may bind the centre too, and which leave the cluster's other bonds whole. So an attack by another of the molecules, on another bond or on a capping group may be faster. Most of that search ran on a quicker network that we taught to copy the potential, which then refined the lowest. All structures are closed shells, so no path by way of radicals, or of the solid's own electrons and holes, was searched.", "structures_and_vibrations": "B3LYP-D4 in PySCF, in a C-PCM continuum of water with SMD's radii (but at least 2 Å for metals), then converged the lowest candidates, followed each saddle downhill to both its ends by relaxations in short steps, and gave the vibrations, by differences of its forces. Its basis is def2-SVP on H to F, and def2-TZVP on heavier atoms without the main groups' f functions, with diffuse functions on N, chalcogens and halogens. Every structure, vibration and energy here is from DFT or beyond. ", "energies": "Final energies are single points by PySCF, in the def2-TZVPD basis with density fitting, in SMD's continuum of water at 25 °C, with SMD18's radii for Br and I and at least 2 Å for each metal. Elements past Kr have def2's scalar-relativistic core potentials, and there is no other relativity, no spin–orbit coupling and no counterpoise correction. The second continuum is C-PCM, with 1.2 times the van der Waals radii (1.32 Å for H, and at least 2.4 Å for metals) and no surface tensions. The values in a vacuum are on the same structures. There most ions with two or more negative charges don't bind their last electrons, which only the basis holds in. CCSD(T) is a composite estimate of its basis limit in a vacuum, with ωB97M-V's solvation energy added: Hartree–Fock in quadruple zeta, MP2's correlation extrapolated from triple and quadruple zeta (both by PySCF), and Psi4's DLPNO-CCSD(T) less its local MP2 in triple zeta, with its normal cut-offs, but for a tight one on pairs and looser ones on triples. The bases are jun-cc-pV(n+d)Z for H, B to F and Al to Cl, cc-pwCVnZ for the d block, and aug-cc-pwCVnZ less its highest diffuse shell for the heavier p block, with core potentials from Cu on. The d block's outer cores and the heavier p block's d shells are correlated, and other cores are frozen. On 14 small reactions of ours, the local approximation was 0.014 eV (0.6% of their mean size) from canonical CCSD(T) on average, and at most 0.04 eV (3%), and bound every complex a little too weakly.", "charges_and_bond_orders": "Charges, Wiberg's bond orders (both in intrinsic atomic orbitals) and frontier levels are ωB97M-V's in SMD. Atoms are numbered by their lines in that point's own structure, and angles are in degrees.", "free_energies": "A free energy adds to each method's energy the zero-point and thermal terms of a rigid rotor and harmonic oscillator, with Grimme's free-rotor entropy for soft modes, at 1 mol/L. Each state is the lowest arrangement that was found for it, with no symmetry number or entropy of conformers, so values are for one bond. Changes of conformer and of hydrogen bonds, the moves of protons away from an intermediate's centre or within the reactants' and products' complexes, and a metal's uptake of water are all taken to be fast.", "barriers_and_rates": "The barrier is the largest rise in free energy along the path, from the separate reactants, their complex, or any intermediate that is reached before that rise's top. B3LYP-D4, with estimated thermal terms, judges which minima off the path are so reached. But where such a minimum seemed deep enough to raise the barrier, and its way in lay within about 30 kJ/mol of that top, ωB97M-V at 25 °C settles it for all methods. Every method's barrier is along the path that is lowest by ωB97M-V, which needn't be its own lowest. Rates are Eyring's, with no tunnelling or recrossing. The continuum is that of pure water at 25 °C at every temperature, which is a rough stand-in for a hot or concentrated bath, and its own entropy is counted in the energy. Bringing molecules together costs a gas's entropy here, so a barrier from the separate reactants probably grows too fast with temperature, by roughly 15 kJ/mol in 100 K, and these rates give no reliable activation energy."}, "known_errors": "These calculations missed their check against measurements, in every method. On 31 measured rates of molecules in water, ωB97M-V's barriers are 13 kJ/mol (17%) off on average, which is over a hundredfold in rate. It orders 49 of 53 clearly different pairs of molecules' rates rightly, but its differences are about as far off as the measured ones are large. Against 19 etch rates of Si, Ge and their compounds, each taken as one site's barrier, it's 27 kJ/mol (30%) off, and orders only 16 of 21 clear pairs rightly, so it doesn't predict selectivities. Its 22 activation energies are 30 kJ/mol (51%) too low on average. No molecule tested an oxidation, fluoride's attack on Si, or any bond of Si or Ge but Si–O, and nothing tested HfO₂, ZrO₂, a low-k film or any III–V compound but AlN. For Si–Si and Si–H bonds, ωB97M-V's barriers are 4 kJ/mol (5%) off on average against five etch rates of silicon, in baths with no oxidant. In our own tests, three new searches in place of the one, with an earlier and less thorough way of following them up, moved 102 barriers by 4 kJ/mol (6%) on average, 13 of them by over 10, and by at most 26. Converging and vibrating the structures again in a triple-zeta basis on every atom moved 21 smaller cases' barriers by 1.2 kJ/mol (1.4%) on average, and by at most 4. The forces leave out the grid's response. Adding it, on a finer grid, moved 34 structures' free energies by 0.3 kJ/mol on average (0.4% of a typical barrier), and by at most 3.", "separate_reactants": {"about": "The zero of every level is the cluster alone at 1 mol/L, and the etchant together with its waters at 13.8 mol/L, which is pure water's 55.3 shared among such clusters, each in the continuum.", "cluster": {"centre": "Si2", "centre's_charge": 0.04, "centre's_neighbours": [{"atoms": "Si2–H8", "group": "H, which leaves", "length_ang": 1.491, "bond_order": 0.96, "charge": -0.1}, {"atoms": "Si2–Si1", "group": "SiH₃", "length_ang": 2.345, "bond_order": 1.0, "charge": 0.41, "angle_from_the_leaving_atom": 109}, {"atoms": "Si2–Si3", "group": "SiH₃", "length_ang": 2.345, "bond_order": 1.0, "charge": 0.41, "angle_from_the_leaving_atom": 109}, {"atoms": "Si2–Ge4", "group": "GeH₃", "length_ang": 2.394, "bond_order": 0.99, "charge": 0.25, "angle_from_the_leaving_atom": 109}], "highest_filled_eV": -9.611, "lowest_empty_eV": 1.115}, "etchant_with_its_waters": {"molecules": "4 H₂O", "highest_filled_eV": -11.552}}, "mechanism": "associative: the centre takes a new group, and the bond breaks afterwards", "lowest_path_found": [{"point": "the reactants' complex", "molecules": "GeSi₃H₁₀ + 4 H₂O", "free_energy_at_25_C_kJ_per_mol": {"ωB97M-V": 23.3, "PBE0-D3(BJ)": 22.4, "r²SCAN-D4": 23.2, "LC-ωPBE-D3(BJ)": 22.2, "ωB97M-V in C-PCM": 34.5}, "energy_without_thermal_terms_by_ωB97M-V_kJ_per_mol": -22.7, "centre": "Si2", "centre's_charge": 0.04, "centre's_neighbours": [{"atoms": "Si2–H5", "group": "H, which leaves", "length_ang": 1.486, "bond_order": 0.96, "charge": -0.1}, {"atoms": "Si2–Si1", "group": "SiH₃", "length_ang": 2.345, "bond_order": 1.0, "charge": 0.42, "angle_from_the_leaving_atom": 109}, {"atoms": "Si2–Si3", "group": "SiH₃", "length_ang": 2.344, "bond_order": 1.0, "charge": 0.41, "angle_from_the_leaving_atom": 110}, {"atoms": "Si2–Ge4", "group": "GeH₃", "length_ang": 2.395, "bond_order": 0.99, "charge": 0.24, "angle_from_the_leaving_atom": 109}]}, {"point": "saddle 1", "what": "Between the two ends of its descents, Si2–O7 forms, H19 moves from O9 to O6 and H25 moves from O7 to O9.", "unstable_mode_per_cm": "511i", "that_mode_mostly_changes": ["O9–H19", "O6–H19"], "free_energy_at_25_C_kJ_per_mol": {"ωB97M-V": 110.5, "PBE0-D3(BJ)": 103.7, "r²SCAN-D4": 97.4, "LC-ωPBE-D3(BJ)": 118.4, "ωB97M-V in C-PCM": 117.4}, "energy_without_thermal_terms_by_ωB97M-V_kJ_per_mol": 70.3, "note": "By ωB97M-V, with the thermal terms, it lies under a neighbouring minimum, and so is no barrier from that side.", "centre": "Si2", "centre's_charge": 0.46, "centre's_neighbours": [{"atoms": "Si2–H5", "group": "H, which leaves", "length_ang": 1.488, "bond_order": 0.9, "charge": -0.14}, {"atoms": "Si2–Si1", "group": "SiH₃", "length_ang": 2.336, "bond_order": 0.97, "charge": 0.35, "angle_from_the_leaving_atom": 119}, {"atoms": "Si2–Si3", "group": "SiH₃", "length_ang": 2.335, "bond_order": 0.98, "charge": 0.35, "angle_from_the_leaving_atom": 121}, {"atoms": "Si2–Ge4", "group": "GeH₃", "length_ang": 2.769, "bond_order": 0.52, "charge": -0.13, "angle_from_the_leaving_atom": 81}, {"atoms": "Si2–O7", "group": "OH", "length_ang": 1.827, "bond_order": 0.44, "charge": -0.85, "hydrogen_bonds_accepted": 2, "angle_from_the_leaving_atom": 95}], "other_changing_bonds": [{"atoms": "O6–H19", "length_ang": 1.182, "bond_order": 0.45}, {"atoms": "O7–H25", "length_ang": 1.58, "bond_order": 0.17}, {"atoms": "O9–H19", "length_ang": 1.24, "bond_order": 0.39}, {"atoms": "O9–H25", "length_ang": 1.02, "bond_order": 0.67}], "other_imaginary_modes_counted_as_real_per_cm": ["19i"]}, {"point": "intermediate 1", "what": "an adduct", "molecules": "GeSi₃H₁₁O⁻ + H₃O⁺ + 2 H₂O", "free_energy_at_25_C_kJ_per_mol": {"ωB97M-V": 116.0, "PBE0-D3(BJ)": 111.8, "r²SCAN-D4": 106.0, "LC-ωPBE-D3(BJ)": 127.1, "ωB97M-V in C-PCM": 123.7}, "energy_without_thermal_terms_by_ωB97M-V_kJ_per_mol": 68.8, "centre": "Si2", "centre's_charge": 0.5, "centre's_neighbours": [{"atoms": "Si2–H5", "group": "H, which leaves", "length_ang": 1.486, "bond_order": 0.91, "charge": -0.14}, {"atoms": "Si2–Si1", "group": "SiH₃", "length_ang": 2.332, "bond_order": 0.98, "charge": 0.36, "angle_from_the_leaving_atom": 120}, {"atoms": "Si2–Si3", "group": "SiH₃", "length_ang": 2.334, "bond_order": 0.98, "charge": 0.35, "angle_from_the_leaving_atom": 118}, {"atoms": "Si2–Ge4", "group": "GeH₃", "length_ang": 2.866, "bond_order": 0.44, "charge": -0.18, "angle_from_the_leaving_atom": 79}, {"atoms": "Si2–O6", "group": "OH", "length_ang": 1.797, "bond_order": 0.48, "charge": -0.86, "hydrogen_bonds_accepted": 2, "angle_from_the_leaving_atom": 97}]}, {"point": "saddle 2", "what": "Between the two ends of its descents, Si2–H5 breaks, H20 moves from O6 to O8 and H24 moves from O8 to H5.", "unstable_mode_per_cm": "760i", "that_mode_mostly_changes": ["H5–H24", "Si2–H5", "O8–H24"], "free_energy_at_25_C_kJ_per_mol": {"ωB97M-V": 141.3, "PBE0-D3(BJ)": 127.8, "r²SCAN-D4": 118.5, "LC-ωPBE-D3(BJ)": 143.3, "ωB97M-V in C-PCM": 149.0}, "energy_without_thermal_terms_by_ωB97M-V_kJ_per_mol": 106.5, "centre": "Si2", "centre's_charge": 0.51, "centre's_neighbours": [{"atoms": "Si2–H5", "group": "H, which leaves", "length_ang": 1.772, "bond_order": 0.4, "charge": -0.31}, {"atoms": "Si2–Si1", "group": "SiH₃", "length_ang": 2.344, "bond_order": 0.94, "charge": 0.37, "angle_from_the_leaving_atom": 84}, {"atoms": "Si2–Si3", "group": "SiH₃", "length_ang": 2.35, "bond_order": 0.94, "charge": 0.34, "angle_from_the_leaving_atom": 87}, {"atoms": "Si2–Ge4", "group": "GeH₃", "length_ang": 2.485, "bond_order": 0.76, "charge": 0.06, "angle_from_the_leaving_atom": 173}, {"atoms": "Si2–O7", "group": "OH", "length_ang": 1.72, "bond_order": 0.63, "charge": -0.87, "hydrogen_bonds_accepted": 1, "angle_from_the_leaving_atom": 84}], "other_changing_bonds": [{"atoms": "H5–H24", "length_ang": 1.158, "bond_order": 0.26}, {"atoms": "O6–H20", "length_ang": 1.459, "bond_order": 0.23}, {"atoms": "O8–H20", "length_ang": 1.055, "bond_order": 0.6}, {"atoms": "O8–H24", "length_ang": 1.106, "bond_order": 0.55}]}, {"point": "the products' complex", "molecules": "GeSi₃H₁₀O + H₂ + 3 H₂O", "free_energy_at_25_C_kJ_per_mol": {"ωB97M-V": -21.5, "PBE0-D3(BJ)": -16.4, "r²SCAN-D4": -26.3, "LC-ωPBE-D3(BJ)": -20.3, "ωB97M-V in C-PCM": -21.4}, "energy_without_thermal_terms_by_ωB97M-V_kJ_per_mol": -40.8, "centre": "Si2", "centre's_charge": 0.54, "centre's_neighbours": [{"atoms": "Si2–H5", "group": "H₂, which leaves", "length_ang": 4.451, "bond_order": 0, "charge": 0.0}, {"atoms": "Si2–Si1", "group": "SiH₃", "length_ang": 2.347, "bond_order": 0.97, "charge": 0.39}, {"atoms": "Si2–Si3", "group": "SiH₃", "length_ang": 2.353, "bond_order": 0.96, "charge": 0.36}, {"atoms": "Si2–Ge4", "group": "GeH₃", "length_ang": 2.403, "bond_order": 0.94, "charge": 0.18}, {"atoms": "Si2–O8", "group": "OH", "length_ang": 1.677, "bond_order": 0.74, "charge": -0.89, "hydrogen_bonds_accepted": 1}]}], "barrier": {"at_25_C_kJ_per_mol": {"ωB97M-V": 141.3, "PBE0-D3(BJ)": 127.8, "r²SCAN-D4": 118.5, "LC-ωPBE-D3(BJ)": 143.3, "ωB97M-V in C-PCM": 149.0}, "range_over_the_methods_kJ_per_mol": 30.5, "that_range_as_percent_of_ωB97M-V's_barrier": 22, "by_ωB97M-V_it_runs": "from the separate reactants to saddle 2", "its_parts_by_ωB97M-V_kJ_per_mol": {"energy_in_a_vacuum": 141.3, "the_continuum": -34.8, "zero_point_energy": -10.6, "thermal_enthalpy": -1.2, "minus_T_times_entropy": 46.6}, "the_same_rise_by_the_structures'_B3LYP-D4_kJ_per_mol": 150.6}, "rates": [{"celsius": 25, "barrier_by_ωB97M-V_kJ_per_mol": 141.3, "log10_of_the_rate_per_second_in_pure_water": {"ωB97M-V": -12.0, "PBE0-D3(BJ)": -9.6, "r²SCAN-D4": -8.0, "LC-ωPBE-D3(BJ)": -12.3, "ωB97M-V in C-PCM": -13.3}}, {"celsius": 80, "barrier_by_ωB97M-V_kJ_per_mol": 150.6, "log10_of_the_rate_per_second_in_pure_water": {"ωB97M-V": -9.4, "PBE0-D3(BJ)": -7.4, "r²SCAN-D4": -6.0, "LC-ωPBE-D3(BJ)": -9.7, "ωB97M-V in C-PCM": -10.5}}, {"celsius": 160, "barrier_by_ωB97M-V_kJ_per_mol": 164.1, "log10_of_the_rate_per_second_in_pure_water": {"ωB97M-V": -6.8, "PBE0-D3(BJ)": -5.2, "r²SCAN-D4": -4.1, "LC-ωPBE-D3(BJ)": -7.1, "ωB97M-V in C-PCM": -7.8}}], "net_reaction": {"about": "That bond's reaction with the neutral reagent, between separate molecules in the continuum with no explicit water, each at 1 mol/L but for water, which is pure. Against eight measured equilibria, ωB97M-V's net reactions are 28 kJ/mol (109%) too favourable for the four in which HF replaces a borate's OH, and 6 (47%) off on average for the rest.", "smiles": "O + [SiH3][SiH]([SiH3])[GeH3] >> O[Si]([SiH3])([SiH3])[GeH3] + [H][H]", "free_energy_at_25_C_kJ_per_mol": {"ωB97M-V": -35.6, "PBE0-D3(BJ)": -28.5, "r²SCAN-D4": -39.9, "LC-ωPBE-D3(BJ)": -31.5, "CCSD(T)": -33.2, "ωB97M-V in C-PCM": -43.1}, "energy_without_thermal_terms_by_ωB97M-V_kJ_per_mol": -22.4}, "other_saddles_or_held_points": {"about": "These are the structures' own B3LYP-D4 energies, with no thermal terms, above the reactants' complex. None is on the paths above.", "list": [{"between": ["the reactants' complex", "a side reaction's product"], "is_a_saddle": true, "energy_kJ_per_mol": 121.0, "changing_bonds_ang": ["Si–Ge 3.05"]}, {"between": ["the reactants' complex", "the products' complex"], "is_a_saddle": true, "energy_kJ_per_mol": 135.4, "changing_bonds_ang": ["Si–H 1.70", "H–H 1.36", "O–H 1.34", "O–H 1.11", "O–H 1.03", "O–H 1.71"]}]}, "starts_in_the_search": 9076, "series": ["Si–H, with SiH₃ or GeH₃ on the centre, in which what changes is the number of GeH₃ groups on the centre", "Si(GeH₃)(SiH₃)₂–H with each etchant"], "structures_ang": {"the separate cluster": ["Si 1.627 1.515 -0.111", "Si -0.474 0.474 -0.096", "Si -0.843 -0.536 1.988", "Ge -0.568 -1.183 -1.822", "H 1.716 2.557 0.947", "H 2.687 0.503 0.139", "H 1.893 2.158 -1.426", "H -1.531 1.496 -0.341", "H -0.797 0.468 3.085", "H -2.167 -1.211 2.024", "H 0.210 -1.555 2.241", "H 0.528 -2.243 -1.591", "H -0.344 -0.548 -3.210", "H -1.937 -1.895 -1.826"], "the reactants' complex": ["Si 3.562 0.405 -0.101", "Si 1.234 0.481 0.166", "Si 0.706 0.944 2.403", "Ge 0.332 2.188 -1.251", "H 0.658 -0.833 -0.223", "O -1.073 -3.001 -1.007", "O -1.674 -1.932 1.457", "O -2.750 0.264 0.216", "O -1.989 -0.712 -2.243", "H 4.169 -0.662 0.740", "H 4.155 1.709 0.301", "H 3.927 0.145 -1.519", "H 1.124 -0.167 3.298", "H -0.753 1.169 2.574", "H 1.419 2.178 2.830", "H 1.278 3.406 -1.292", "H -1.044 2.670 -0.745", "H 0.158 1.662 -2.692", "H -0.109 -3.083 -1.059", "H -1.251 -2.697 -0.082", "H -2.087 -1.103 1.106", "H -2.385 -2.388 1.933", "H -2.291 1.099 0.393", "H -2.480 0.015 -0.704", "H -1.246 -0.213 -2.614", "H -1.591 -1.544 -1.885"], "saddle 1": ["Si 0.709 -2.729 0.326", "Si 1.133 -0.462 -0.047", "Si -0.168 0.541 -1.706", "Ge 2.593 -1.415 -2.199", "H 2.464 0.089 0.326", "O -2.858 2.268 1.271", "O 0.262 0.272 1.382", "O -0.359 2.924 1.267", "O -2.300 -0.056 1.619", "H -0.088 -3.010 1.560", "H 1.963 -3.525 0.444", "H -0.066 -3.285 -0.818", "H -1.370 1.283 -1.220", "H 0.633 1.512 -2.502", "H -0.658 -0.511 -2.639", "H 2.098 -2.486 -3.252", "H 3.163 -0.326 -3.194", "H 3.952 -2.092 -1.760", "H -2.661 1.111 1.409", "H -1.913 2.656 1.257", "H -3.236 2.420 0.388", "H 0.685 0.085 2.237", "H -0.025 1.992 1.355", "H -0.053 3.389 2.061", "H -1.284 -0.013 1.534", "H -2.615 -0.632 0.902"], "intermediate 1": ["Si 1.785 0.061 0.436", "Si -0.250 -1.078 0.484", "Si -0.729 -2.335 -1.424", "Ge 1.487 -3.303 0.983", "H -0.789 -1.563 1.782", "O -1.348 0.331 0.290", "O -0.864 2.607 1.643", "O -0.279 3.813 -0.470", "O -0.849 1.835 -1.878", "H 1.671 1.524 0.150", "H 2.650 -0.518 -0.627", "H 2.507 -0.058 1.732", "H -1.787 -1.726 -2.289", "H 0.492 -2.458 -2.268", "H -1.196 -3.711 -1.097", "H 0.692 -4.629 1.343", "H 2.379 -3.207 2.293", "H 2.571 -3.933 0.010", "H -1.111 1.217 -1.138", "H -2.293 0.116 0.348", "H -1.103 1.728 1.236", "H -1.672 2.936 2.068", "H -0.505 3.391 0.472", "H 0.681 3.978 -0.502", "H -1.641 1.954 -2.425", "H -0.499 3.030 -1.152"], "saddle 2": ["Si -2.601 -0.911 1.793", "Si -0.550 -0.345 0.809", "Si -0.487 1.947 0.298", "Ge 0.889 -0.270 2.834", "H -1.435 -0.566 -0.709", "O 1.547 0.493 -3.000", "O 0.528 -1.508 0.143", "O -0.859 -0.225 -2.872", "O 2.832 -0.352 -0.796", "H -2.830 -2.381 1.682", "H -2.694 -0.568 3.242", "H -3.733 -0.240 1.092", "H 0.684 2.261 -0.570", "H -0.355 2.798 1.516", "H -1.704 2.392 -0.440", "H 1.071 -1.623 3.589", "H 0.342 0.699 3.927", "H 2.352 0.221 2.600", "H 2.064 0.207 -2.195", "H 0.151 0.075 -2.918", "H 1.988 0.079 -3.758", "H 0.205 -1.876 -0.697", "H -1.404 0.516 -3.196", "H -1.139 -0.392 -1.815", "H 2.068 -0.803 -0.360", "H 3.069 0.372 -0.196"], "the products' complex": ["Si 2.335 -1.915 -0.798", "Si 0.826 -0.122 -0.672", "Si 1.665 1.740 -1.842", "Ge -1.266 -0.770 -1.659", "H 1.431 3.813 1.321", "O -0.604 -1.887 2.341", "O -2.985 -0.606 1.784", "O 0.621 0.208 0.959", "O -1.513 1.694 1.545", "H 1.793 -3.104 -0.086", "H 3.647 -1.562 -0.191", "H 2.554 -2.275 -2.224", "H 0.706 2.877 -1.798", "H 1.876 1.360 -3.265", "H 2.962 2.201 -1.279", "H -1.078 -1.093 -3.158", "H -1.845 -2.024 -0.969", "H -2.311 0.360 -1.543", "H -0.058 -1.205 1.889", "H -0.440 -2.704 1.847", "H -2.192 -1.167 1.969", "H -3.291 -0.891 0.909", "H 1.239 3.077 1.352", "H -0.121 0.840 1.185", "H -1.804 2.218 0.783", "H -2.147 0.935 1.599"]}, "run_times": ["search by a learned potential (OrbMol-v2) plus a model of solvation (26 atoms): 545 s on 32 vCPUs (Intel Xeon).", "convergence of saddles, with the descents to their ends, by B3LYP-D4 in C-PCM water, in PySCF, 5 runs (26 atoms): 893 to 1,833 s each on 8 vCPUs (AMD EPYC).", "relaxation of the lowest candidates by B3LYP-D4 in C-PCM water, in PySCF, 3 runs (26 atoms): 325 to 429 s each on 8 vCPUs (AMD EPYC, Intel Xeon).", "vibrations by B3LYP-D4 in C-PCM water, in PySCF, 7 runs (14 to 26 atoms): 124 to 974 s each on 16 vCPUs (AMD EPYC, Intel Xeon).", "search by a learned potential (OrbMol-v2) plus a model of solvation, 3 runs (12 to 15 atoms): 24 to 287 s each on 16 vCPUs (AMD EPYC).", "relaxation of the lowest candidates by B3LYP-D4 in C-PCM water, in PySCF, 5 runs (2 to 15 atoms): 12 to 144 s each on 4 vCPUs (AMD EPYC).", "vibrations by B3LYP-D4 in C-PCM water, in PySCF, 3 runs (2 to 12 atoms): 4 to 235 s each on 4 vCPUs (AMD EPYC, Intel Xeon).", "search by a learned potential (OrbMol-v2) plus a model of solvation, 2 runs (2 to 3 atoms): 10 to 13 s each on 4 vCPUs (AMD EPYC).", "def2-TZVPD single points in PySCF, in four functionals in SMD water, and in ωB97M-V also in C-PCM and a vacuum, 10 runs (2 to 26 atoms): 5 to 686 s each on 4 vCPUs (AMD EPYC, Intel Xeon)."]}